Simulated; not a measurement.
{"formula": "RbSn2(AsO4)3", "space_group": "R-3c", "property": "relaxed structure and formation energy", "method": {"name": "r²SCAN", "program": "dft", "known_error": "On oxides and halides in our tests, it missed measured formation enthalpies by 0.07 eV per atom and volumes by 1% on average. Its competing phases and elements may have used any of our builds. Put on one zero, their energies agreed within 0.13 meV per atom in nine of ten, but about one magnetic run in fifty ended in another state."}, "notes": ["A learned potential took the relaxation's first steps, and DFT finished it. No distortion of lower symmetry was looked for, except any that an order of spins or orbitals brings, so the crystal may be unstable against one.", "The values with spin–orbit coupling rest on a further run, with no atom moved. All the others leave it out.", "The hull is built from a list of measured and predicted phases of these elements, in the same method. Most of those were relaxed by a learned potential and then loosely by DFT, which in a few left the potential's cell as it was.", "A label such as O1 counts that element's sites, in the structure's order.", "The gap in r²SCAN is typically 20 to 30% too narrow, by our tests."], "structure": {"cell": {"a": 8.787, "c": 24.876}, "sites": [["Rb", "6b", 0, 0, 0], ["Sn", "12c", 0, 0, 0.1512], ["As", "18e", 0.2797, 0, 0.25], ["O", "36f", 0.0344, 0.1929, 0.9012], ["O", "36f", 0.0754, 0.2183, 0.1968]], "relaxed_in": "r²SCAN", "before_relaxation": {"source": "a calculated one from the Materials Cloud three-dimensional crystals database, as copied in the data set Massive Atomic Diversity", "space_group": "R-3c", "cell": {"a": 8.849, "c": 24.977}, "sites": [["Rb", "6b", 0, 0, 0], ["Sn", "12c", 0, 0, 0.1512], ["As", "18e", 0.2788, 0, 0.25], ["O", "36f", 0.0376, 0.1908, 0.9024], ["O", "36f", 0.0802, 0.2203, 0.1957]]}}, "values": {"formation_energy_eV_per_atom": -1.606, "energy_above_hull_meV_per_atom": 11, "cohesive_energy_eV_per_atom": 4.38, "band_gap_eV": 3.05, "gap_is_direct": true, "least_direct_gap_eV": 3.05, "density_g_per_cm3": 4.43, "volume_Å3_per_atom": 15.4, "magnetic_order": "none", "formation_energy_with_spin_orbit_eV_per_atom": -1.602, "band_gap_with_spin_orbit_eV": 3.05, "least_direct_gap_with_spin_orbit_eV": 3.05, "dimensions_of_bonding": 3, "is_polar": false, "nearest_neighbours_Å": {"As–O": 1.67, "Sn–O": 2.03, "Rb–O": 2.91}, "neighbours": {"Rb": "12 O (6 at 2.91 and 6 at 3.51 Å)", "Sn": "6 O (3 at 2.03 and 3 at 2.04 Å) [SnO₆ octahedron, angles 83 to 98°]", "As": "4 O (2 at 1.67 and 2 at 1.68 Å) [AsO₄ tetrahedron, angles 102 to 118°]", "O1": "1 As at 1.67 Å, 1 Sn at 2.04 Å (As–O–Sn 153°) and 1 Rb at 2.91 Å", "O2": "1 As at 1.68 Å, 1 Sn at 2.03 Å (As–O–Sn 138°) and 1 Rb at 3.51 Å"}, "shortest_distances_of_other_pairs_Å": {"Rb–Sn": 3.76, "Rb–As": 3.8}, "lowest_mixture_of_other_formulas": [{"formula": "SnAs2O7", "space_group": "P2_1/c", "share_of_atoms": 0.556, "formation_energy_eV_per_atom": -1.457, "structure_is_by_analogy": true}, {"formula": "RbSnO(AsO4)", "space_group": "Pna2_1", "share_of_atoms": 0.444, "formation_energy_eV_per_atom": -1.778, "structure_is_from": "the Materials Project"}], "energy_above_that_mixture_meV_per_atom": -6}, "notes_on_the_results": {"notes": ["Through its 6 O, Sn shares corners with 6 As. Through its 4 O, As shares corners with 4 Sn. That count leaves out Rb.", "The formation energy is relative to bcc Rb, grey Sn, black As (not its usual form) and O₂ molecules.", "The crystal lies 11 meV per atom above another structure of this formula, one built by analogy with a form of RbSn₂P₃O₁₂, in space group R-3. That structure has a formation energy of −1.617 eV per atom and 14.7 Å³ per atom, and is listed with 36 atoms in its primitive cell. On its own mesh of k-points, that structure's gap is 3.5 eV in r²SCAN.", "No moments survive from a start with parallel spins.", "The band gap is direct, at Γ."]}, "run_times": {"relaxation_and_ground_state": ["The learned potential PET-MAD, first guess at the structure, which DFT may not use (36 atoms): 10 s on 4 vCPUs (Intel Xeon).", "r²SCAN single point, 3 runs (36 atoms): from 17 s (25 k-points, spin-polarised) to 30 s (108 k-points) on 4 vCPUs, summing to 68 s.", "r²SCAN relaxation (36 atoms, 25 k-points, 5 steps): 10 s on 16 vCPUs (AMD EPYC).", "r²SCAN single point with band energies (36 atoms, 25 k-points, bands at 28 k-points): 9 s on 16 vCPUs (AMD EPYC).", "r²SCAN single point with band energies (36 atoms, 25 k-points, bands at 3 k-points): 16 s on 4 vCPUs (Intel Xeon 6975P-C).", "r²SCAN+SOC single point with band energies (36 atoms, 16 k-points, bands at 7 k-points): 18 s on 16 vCPUs (AMD EPYC).", "Together these used 16 vCPU-minutes."]}}